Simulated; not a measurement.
{"material": "amorphous SiO₂/largely crystalline HfO₂ with an oxide layer of 50% Be and 50% C, at 3.6×10¹⁴ cations/cm²", "family": "thinner and thicker dipole layers between amorphous silica and largely crystalline hafnia", "design": {"dopant": "Be", "codopant": "C", "share": 50, "cations": 4}, "added_cations_1e14_per_cm2": {"Be": 1.81, "C": 1.81}, "method": "Learned potentials made this structure. NEP89 quenched the two films, and PET-MAD relaxed them, and then, with every mass set to 25 u, melted the middle of the stack at 5000 K, held it at 3200 K for 4.5 ps, cooled it to 1400 K in 9 ps and then to 100 K, and relaxed it. r²SCAN at 500 eV (PAW, Γ point, dipole correction) then relaxed it for up to 12 steps, towards 0.12 eV/Å. Atoms tagged 0 stayed where the potentials put them, and those tagged 2 moved as one body. The undoped stacks' and crystalline oxides' values were calculated beforehand in the DFT code, with the same PAW files. A threshold shift is the vacuum step of a blank, which is the same stack with a layer of HfO₂, less this stack's. In trials with C alone, at eight cations a cell, no chain of bonds joined the silica to the hafnia in 12 of 16 cells. The shift of such a cell is that of two separate faces with the oxide between them, and not of a bonded gate stack. About half of the carbon was free CO₂. The blank's layer has as many cations as this one. What HSE06 adds to the blank is taken from a blank with eight. No cell was tested for whether bonds still join the silica to the hafnia.", "check_against_measurements": "At this dose the method failed its check. With La, Al and Y, mean shifts from the blank were 0.165 V off, where predicting no shift gives 0.166, though the three came out in the measured order. From the stack with no layer, which wasn't the check's zero, they were 0.05 V off. The measured values were interpolated or scaled from other doses, and the other elements and quantities are unchecked at this one. No measured shift was compared for Be. No measured shift was compared for C.", "limits": "There is no silicon channel, gate metal or fixed charge, and the layer was put at the interface by hand. The potentials have no explicit long-range electrostatics. PET-MAD's energies favour large dipoles more than r²SCAN's do, so it probably exaggerates differences between layers. The slab's free faces can set its gap. The melt's height is fixed by an assumed volume for each oxide, which the added thickness mostly repeats.", "note": "This is one small glass. Its step scatters from glass to glass by 0.6 to 1.2 V, depending on the layer, so only the mean of many is a prediction. A state's shares are as the DFT code divides it among the atoms, and another division would give other shares.", "zero_of_the_shifts": "The blank only adds HfO₂ to HfO₂, which should shift nothing, yet its vacuum step lies 0.21 ± 0.05 V from that of the stack with no layer, for an unknown cause. So the zero of these shifts is unsure by about that much, and those from the blank were mostly more negative than the measured ones. This layer's mean shift is negative from the blank and positive from the stack with no layer, so the calculation doesn't show which way it moves a threshold.", "threshold_shift_of_all_cells_V": {"mean": -0.078, "standard_error": 0.097, "cells": 120, "mean_from_the_stack_with_no_layer": 0.145}, "r2SCAN": {"vacuum_step_hafnia_less_silica_eV": -1.128, "slab_gap_eV": 4.164, "highest_filled_state_shares": {"Si": 0.0, "O": 0.96, "Hf": 0.04, "Be": 0.0, "C": 0.0}, "lowest_empty_state_shares": {"Si": 0.0, "O": 0.38, "Hf": 0.59, "Be": 0.01, "C": 0.02}, "threshold_shift_V": -0.473, "largest_force_left_eV_per_angstrom": 0.114, "dopants": {"Be": {"effective_coordination_number": 3.38, "oxygen_bond_angstrom": 1.586, "share_of_its_oxygens_on_Si": 0.29, "share_of_its_oxygens_on_Hf": 0.86}, "C": {"effective_coordination_number": 2.47, "oxygen_bond_angstrom": 1.222, "share_of_its_oxygens_on_Si": 0.0, "share_of_its_oxygens_on_Hf": 0.6}}, "Si_O_Si_bridges": 43, "oxygens_on_one_Si": 10, "O_O_bonds": 0}, "structure_from_the_learned_potentials": {"cell_angstrom": [10.5, 10.5, 28.0], "elements": "Si Si O O Si O O Si O Si Si Si O O O O Si Si O O O O Si O O O O O Si O Si O O O O O Si O Si O Si O O O O O O O O O Si O Si Si Si Si O Si O O O O O Si Si O O O O O O Si O O O O O O Hf O O O O O Hf O O Hf O Hf O O Hf O O O Hf Hf O Hf Hf O O Hf O O O O Hf Hf O Hf Hf Hf O O O O Hf O O O O O O O Hf O Hf Hf O O Hf O O O O Hf Hf Hf O Hf O O Be Be O O O O C C O O", "tags": "1001111011100101110100101010010110101001110001111110100011100001001110101122122121122222211111211212222112122221212111122211111121222121212111221111111111", "positions_angstrom": [[6.66, 3.601, 12.427], [10.06, 7.42, 6.443], [2.42, 7.739, 7.582], [3.475, 7.799, 9.804], [10.48, 2.541, 13.607], [0.791, 3.379, 9.709], [6.47, 8.043, 11.644], [6.4, 3.985, 6.99], [5.648, 10.35, 10.847], [4.343, 9.888, 14.668], [7.913, 1.125, 12.256], [7.18, 6.887, 6.137], [9.618, 8.591, 7.495], [5.49, 9.755, 13.551], [2.889, 2.609, 8.506], [0.612, 9.632, 10.245], [1.596, 2.786, 11.004], [6.669, 4.741, 9.665], [6.654, 5.325, 6.047], [2.976, 3.607, 11.25], [2.307, 5.9, 5.786], [6.117, 7.909, 5.406], [3.636, 4.528, 12.432], [0.992, 3.598, 6.98], [4.967, 4.572, 9.763], [8.722, 7.001, 5.577], [9.244, 7.953, 11.132], [6.251, 1.048, 8.554], [8.091, 9.01, 7.86], [3.392, 6.069, 12.0], [3.432, 8.661, 8.432], [1.992, 1.222, 10.695], [10.219, 9.968, 15.732], [0.709, 1.144, 8.427], [7.214, 3.847, 10.928], [4.889, 4.062, 7.559], [7.788, 7.155, 11.263], [2.571, 5.163, 8.26], [4.986, 8.916, 6.032], [0.075, 9.364, 13.059], [1.556, 0.205, 9.464], [9.211, 1.624, 13.095], [0.806, 8.001, 5.539], [0.138, 6.085, 7.204], [6.625, 2.439, 6.409], [7.813, 10.091, 12.689], [7.959, 1.172, 10.636], [1.438, 7.649, 11.596], [0.663, 3.078, 12.261], [7.296, 6.226, 10.006], [3.036, 7.509, 11.346], [2.778, 10.134, 8.425], [0.172, 8.672, 11.526], [1.266, 2.675, 8.315], [3.678, 4.028, 8.626], [6.469, 0.862, 6.929], [2.821, 2.494, 16.896], [5.434, 9.212, 12.007], [6.605, 1.996, 12.681], [7.447, 4.266, 8.189], [7.717, 10.283, 6.873], [4.834, 8.659, 7.638], [3.55, 8.438, 5.345], [6.861, 0.27, 9.841], [1.484, 5.181, 7.034], [7.299, 7.582, 7.623], [3.005, 8.966, 14.575], [7.699, 9.464, 9.349], [1.033, 1.569, 14.361], [5.354, 0.035, 6.004], [3.899, 8.688, 12.031], [2.321, 7.546, 5.967], [2.102, 10.382, 16.856], [5.278, 6.918, 14.587], [3.653, 4.385, 22.604], [6.098, 7.879, 22.652], [5.729, 2.149, 16.504], [6.418, 6.127, 20.84], [7.535, 0.879, 21.12], [7.894, 5.076, 15.855], [3.697, 6.124, 20.643], [9.973, 3.645, 14.616], [0.442, 6.744, 14.678], [8.952, 9.627, 20.643], [7.535, 4.378, 21.126], [8.906, 7.88, 22.6], [3.652, 0.88, 22.595], [2.286, 7.876, 21.121], [6.093, 0.875, 22.645], [8.767, 9.519, 14.302], [7.903, 0.622, 18.43], [4.956, 9.699, 16.154], [7.128, 6.236, 14.335], [7.478, 4.115, 13.724], [8.9, 0.881, 22.596], [0.171, 7.253, 16.92], [1.524, 10.261, 14.878], [10.2, 6.127, 22.229], [0.243, 1.781, 17.866], [2.286, 4.378, 21.126], [4.951, 9.625, 22.223], [6.417, 2.629, 20.837], [1.172, 9.628, 20.842], [6.765, 3.928, 17.171], [8.161, 7.817, 14.859], [6.097, 4.374, 22.655], [7.968, 6.251, 12.567], [8.945, 2.632, 20.643], [4.949, 6.126, 22.231], [2.283, 0.879, 21.124], [3.696, 2.635, 20.645], [4.469, 6.31, 16.232], [7.538, 7.877, 21.125], [3.924, 2.689, 18.635], [1.167, 6.127, 20.834], [3.123, 3.976, 13.888], [5.234, 4.048, 18.449], [7.74, 0.179, 15.7], [9.206, 0.838, 16.979], [8.904, 4.385, 22.601], [3.699, 9.625, 20.639], [1.166, 2.628, 20.834], [2.396, 0.944, 19.037], [4.591, 7.868, 17.9], [2.53, 4.274, 19.038], [0.033, 4.97, 18.304], [3.943, 2.804, 15.299], [8.538, 2.756, 16.94], [10.199, 9.627, 22.23], [1.709, 5.986, 18.423], [0.848, 7.875, 22.651], [0.842, 0.879, 22.653], [4.948, 2.628, 22.23], [3.685, 0.912, 14.597], [0.847, 4.375, 22.651], [7.791, 4.204, 18.923], [3.656, 7.878, 22.594], [3.277, 9.667, 18.419], [10.197, 2.628, 22.228], [9.589, 3.367, 18.67], [5.1, 4.487, 15.84], [6.254, 0.285, 17.227], [6.422, 9.626, 20.832], [8.946, 6.129, 20.643], [8.57, 4.061, 14.844], [1.738, 1.32, 17.612], [2.208, 7.971, 18.956], [4.806, 0.652, 18.555], [6.274, 6.605, 17.367], [5.235, 4.318, 12.587], [0.307, 6.971, 15.795], [5.902, 7.748, 17.839], [6.672, 8.682, 18.143], [2.593, 6.015, 16.683]]}, "structure_after_r2SCAN": {"cell_angstrom": [10.5, 10.5, 28.0], "elements": "Si Si O O Si O O Si O Si Si Si O O O O Si Si O O O O Si O O O O O Si O Si O O O O O Si O Si O Si O O O O O O O O O Si O Si Si Si Si O Si O O O O O Si Si O O O O O O Si O O O O O O Hf O O O O O Hf O O Hf O Hf O O Hf O O O Hf Hf O Hf Hf O O Hf O O O O Hf Hf O Hf Hf Hf O O O O Hf O O O O O O O Hf O Hf Hf O O Hf O O O O Hf Hf Hf O Hf O O Be Be O O O O C C O O", "tags": "1001111011100101110100101010010110101001110001111110100011100001001110101122122121122222211111211212222112122221212111122211111121222121212111221111111111", "positions_angstrom": [[6.677, 3.546, 12.399], [10.06, 7.42, 6.443], [2.42, 7.739, 7.582], [3.498, 7.779, 9.782], [10.506, 2.507, 13.574], [0.772, 3.382, 9.694], [6.484, 8.017, 11.593], [6.4, 3.985, 6.99], [5.649, 10.336, 10.815], [4.352, 9.854, 14.589], [7.954, 1.089, 12.215], [7.18, 6.887, 6.137], [9.618, 8.591, 7.495], [5.52, 9.727, 13.493], [2.889, 2.609, 8.506], [0.634, 9.608, 10.231], [1.576, 2.797, 10.99], [6.666, 4.725, 9.656], [6.654, 5.325, 6.047], [2.969, 3.604, 11.196], [2.307, 5.9, 5.786], [6.117, 7.909, 5.406], [3.646, 4.503, 12.385], [0.992, 3.598, 6.98], [4.964, 4.561, 9.759], [8.722, 7.001, 5.577], [9.266, 7.928, 11.082], [6.251, 1.048, 8.554], [8.091, 9.01, 7.86], [3.448, 6.048, 11.958], [3.432, 8.661, 8.432], [1.961, 1.226, 10.698], [10.228, 9.969, 15.654], [0.709, 1.144, 8.427], [7.21, 3.814, 10.9], [4.889, 4.062, 7.559], [7.809, 7.136, 11.224], [2.571, 5.163, 8.26], [4.986, 8.916, 6.032], [0.102, 9.311, 13.025], [1.556, 0.203, 9.46], [9.257, 1.568, 13.047], [0.806, 8.001, 5.539], [0.138, 6.085, 7.204], [6.625, 2.439, 6.409], [7.85, 10.047, 12.614], [7.981, 1.167, 10.598], [1.457, 7.601, 11.56], [0.645, 3.122, 12.239], [7.3, 6.204, 9.983], [3.055, 7.481, 11.318], [2.778, 10.134, 8.425], [0.195, 8.626, 11.492], [1.266, 2.675, 8.315], [3.678, 4.028, 8.626], [6.469, 0.862, 6.929], [2.8, 2.476, 16.773], [5.447, 9.183, 11.959], [6.644, 1.943, 12.661], [7.447, 4.266, 8.189], [7.717, 10.283, 6.873], [4.834, 8.659, 7.638], [3.55, 8.438, 5.345], [6.869, 0.264, 9.827], [1.484, 5.181, 7.034], [7.299, 7.582, 7.623], [3.03, 8.901, 14.536], [7.703, 9.454, 9.347], [1.099, 1.532, 14.251], [5.354, 0.035, 6.004], [3.906, 8.675, 11.996], [2.321, 7.546, 5.967], [2.102, 10.38, 16.749], [5.286, 6.88, 14.416], [3.633, 4.406, 22.492], [6.078, 7.9, 22.54], [5.713, 2.134, 16.346], [6.398, 6.148, 20.728], [7.515, 0.9, 21.008], [7.911, 5.06, 15.793], [3.677, 6.145, 20.532], [9.982, 3.557, 14.631], [0.306, 6.575, 14.578], [8.932, 9.648, 20.531], [7.515, 4.399, 21.014], [8.886, 7.9, 22.489], [3.632, 0.901, 22.483], [2.266, 7.897, 21.01], [6.073, 0.896, 22.533], [8.767, 9.5, 14.258], [7.87, 0.588, 18.366], [4.99, 9.664, 16.058], [7.147, 6.213, 14.276], [7.513, 4.082, 13.669], [8.88, 0.902, 22.484], [0.059, 7.223, 16.797], [1.53, 10.21, 14.778], [10.18, 6.148, 22.117], [0.232, 1.786, 17.752], [2.266, 4.399, 21.014], [4.931, 9.646, 22.111], [6.397, 2.65, 20.726], [1.152, 9.649, 20.73], [6.749, 3.93, 17.089], [8.15, 7.806, 14.821], [6.077, 4.395, 22.543], [8.006, 6.232, 12.524], [8.925, 2.653, 20.532], [4.929, 6.147, 22.119], [2.263, 0.9, 21.012], [3.676, 2.656, 20.533], [4.393, 6.348, 16.048], [7.518, 7.898, 21.013], [3.871, 2.691, 18.537], [1.147, 6.148, 20.723], [3.101, 3.967, 13.827], [5.254, 3.963, 18.392], [7.746, 0.17, 15.628], [9.195, 0.801, 16.934], [8.884, 4.406, 22.489], [3.679, 9.646, 20.527], [1.146, 2.649, 20.722], [2.359, 0.956, 18.926], [4.514, 7.86, 17.767], [2.526, 4.308, 18.915], [0.021, 4.955, 18.202], [3.949, 2.77, 15.213], [8.481, 2.709, 16.88], [10.179, 9.648, 22.119], [1.674, 6.005, 18.307], [0.828, 7.896, 22.539], [0.822, 0.9, 22.541], [4.928, 2.649, 22.118], [3.688, 0.863, 14.5], [0.827, 4.396, 22.54], [7.795, 4.239, 18.813], [3.636, 7.899, 22.482], [3.24, 9.675, 18.324], [10.177, 2.649, 22.116], [9.571, 3.364, 18.572], [5.042, 4.505, 15.793], [6.234, 0.289, 17.131], [6.402, 9.647, 20.72], [8.926, 6.15, 20.531], [8.588, 4.031, 14.805], [1.723, 1.314, 17.488], [2.164, 7.991, 18.844], [4.773, 0.664, 18.429], [6.19, 6.598, 17.202], [5.232, 4.218, 12.566], [0.179, 6.872, 15.685], [5.822, 7.731, 17.713], [6.596, 8.651, 18.048], [2.531, 6.05, 16.559]]}, "run_times": ["melt and quench of 2 cells with the learned potential PET-MAD, 64 runs (154 atoms): 2,190 to 4,213 s each on 4 vCPUs (AMD EPYC, Intel Xeon).", "r²SCAN relaxation, 121 runs (154 atoms): 111 to 4,008 s each on 16 vCPUs (AMD EPYC, Intel Xeon).", "HSE06 single point, 4 runs (154 atoms): 328 to 388 s each on 16 vCPUs (AMD EPYC)."]}